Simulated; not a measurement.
{"formula": "KGaSnSe4", "space_group": "I222", "property": "relaxed structure and ground state", "method": {"name": "LAK", "program": "VASP 6.6.1", "in_general": "The crystal is relaxed with density functional theory in VASP, a plane-wave PAW code, using LAK, a meta-GGA functional, with spin. DFT starts from a learned potential's guess (PET-MAD or PET-OMat) where that lies near the starting structure, and from the starting structure too where the guess goes far. A few collinear magnetic orders are tried wherever a moment survives, and the relaxation keeps the starting symmetry unless such an order lowers it. All this is at 0 K, for perfectly ordered crystals, without zero-point energy, spin–orbit coupling, a Hubbard U or long-range dispersion forces. VASP gives the energies, forces and stresses, and our own optimiser moves the atoms and the cell, with the stress corrected for the finite cutoff.", "caveats": ["The real crystal is tetragonal, of the TlSe type, with Ga and Sn mixed on one site and half its K sites empty. This is an ordered model of it, in I222."]}, "structure": {"cell": {"a": 6.546, "b": 8.338, "c": 8.3}, "sites": [["K", "2a", 0, 0, 0], ["Ga", "2c", 0, 0, 0.5], ["Sn", "2d", 0, 0.5, 0], ["Se", "8k", 0.2372, 0.1637, 0.6595]], "relaxed_in": "LAK", "starting_structure": "a guess, made by ordering the partly filled sites of an entry of the Crystallography Open Database", "before_relaxation": {"space_group": "I222", "cell": {"a": 6.403, "b": 8.186, "c": 8.186}, "sites": [["K", "2a", 0, 0, 0], ["Ga", "2c", 0, 0, 0.5], ["Sn", "2d", 0, 0.5, 0], ["Se", "8k", 0.235, 0.1625, 0.6625]]}}, "values": {"volume_Å3_per_atom": 32.36, "density_g_per_cm3": 3.98, "formation_energy_eV_per_atom": -0.82, "band_gap_eV": 2.2, "least_direct_gap_eV": 2.2, "magnetic_order": "none"}, "notes_on_the_results": {"notes": ["Relaxed KGaSnSe₄: space group I222, 7 atoms in the primitive cell, 32.36 Å³ per atom, 3.98 g/cm³", "Neighbours: K has 8 Se (4 at 3.50 and 4 at 3.55 Å). Ga has 4 Se at 2.45 Å [GaSe₄ tetrahedron, angles 102 to 115°]. Sn has 4 Se at 2.56 Å [SnSe₄ tetrahedron, angles 96 to 118°]. Se has 1 Ga at 2.45 Å, 1 Sn at 2.56 Å (Ga–Se–Sn 81°) and 2 K at 3.50 and 3.55 Å. The shortest Ga–Sn distance is 3.27 Å.", "Formation energy: −0.820 eV per atom, from bcc K (space group Im-3m), α-Ga (space group Cmce), grey Sn (space group Fd-3m) and trigonal Se (space group P3_121).", "Magnetism: no moments survive from a start with parallel spins.", "Band gap (LAK): 2.20 eV, direct, at the zone-boundary point k = (0, 1, 0). Here k is in the reciprocal axes of the conventional cell."]}, "run_times": {"this_calculation": ["The learned potential PET-MAD, first guess at the structure, which DFT may not use (7 atoms): 12 s on 4 vCPUs (AMD EPYC).", "VASP, LAK single point, 2 runs (7 atoms): 4.9 min (3×3×3 k-mesh, spin-polarised, light settings) and 6.9 min (96 k-points) on 4 vCPUs (AMD EPYC).", "The learned potential PET-OMat, finite-difference Hessian to precondition DFT's relaxation (7 atoms): 11 s on 4 vCPUs (AMD EPYC).", "VASP, LAK relaxation (7 atoms, 3×3×3 k-mesh, 3 steps): 10 min on 4 vCPUs (AMD EPYC).", "VASP, LAK single point with band energies (7 atoms, 45 k-points, bands at 61 k-points): 14 min on 4 vCPUs (AMD EPYC).", "Together these used 2.5 vCPU-hours."]}}